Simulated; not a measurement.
{"formula": "MnTe2", "space_group": "R-3m", "property": "band gap", "method": {"name": "HSE06, without phonons or spin–orbit coupling", "program": "dft", "known_error": "In our tests HSE06 left no gap in two magnets that are measured to have one of about 1 eV or more."}, "notes": ["The calculation keeps the crystal's symmetry, so it could miss a gap that needs orbitals or charges to order, or atoms to pair.", "The remaining notes are on the crystal's structure and ground state.", "r²SCAN+rVV10 can give a metal moments that are too large, or that the real one lacks, and can choose the wrong order.", "r²SCAN's large moments on Mn made several metals' volumes over 5% too large in our tests."], "caution": "The crystal's structure or ground state is in some doubt; see the notes after the results.", "structure": {"cell": {"a": 3.948, "c": 19.301}, "sites": [["Mn", "3a", 0, 0, 0], ["Te", "6c", 0, 0, 0.4101]], "relaxed_in": "r²SCAN+rVV10", "starting_structure": "a guess, made by putting other elements into another crystal's structure, and relaxing or resizing it with learned potentials"}, "values": {"band_gap_eV": 0.0}, "ground_state": {"method": "r²SCAN+rVV10", "program": "dft", "energy_above_hull_meV_per_atom": 46, "band_gap_eV": 0.0, "band_gap_with_spin_orbit_eV": 0.0, "magnetic_order": "antiferromagnetic", "kind_of_order_is_decided_in_this_method": false}, "notes_on_the_results": {"notes": ["The remaining notes are on the crystal's structure and ground state.", "The crystal lies 46 meV per atom above another structure of this formula, one built by analogy with a form of VTe₂, in space group P-3m1.", "Another structure of this formula, a measured one (COD 1011352) in space group Pa-3, lies 41 meV per atom below the crystal.", "The magnetic order is undecided, since the lowest states are too close to rank with confidence.", "In its magnetic order, a distortion shifts atoms by up to 0.05 Å, which is averaged out in the structure that is given."]}, "run_times": {"this_property": ["HSE06 single point with band energies (12 atoms, 49 k-points, bands at 6 k-points, spin-polarised): 2.3 min on 16 vCPUs (Intel Xeon).", "HSE06 single point with band energies (12 atoms, 49 k-points, bands at 6 k-points, spin-polarised): 78 s on 32 vCPUs (Intel Xeon).", "PBEsol+U single point, 2 runs (12 atoms, 16 k-points, spin-polarised): 8 to 12 s each on 4 vCPUs (Intel Xeon).", "PBEsol+U search for the lowest filling of the orbitals (12 atoms, 16 k-points, spin-polarised, light settings): 40 s on 4 vCPUs (Intel Xeon).", "Together these used 82 vCPU-minutes."]}}